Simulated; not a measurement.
{"formula": "C2H9AgN2O2", "space_group": "P2_1/c", "property": "spin–orbit splittings at the band edges", "method": {"name": "r²SCAN with spin–orbit coupling", "program": "dft", "known_error": "In our tests on 11 semiconductors with no atom heavier than tellurium, r²SCAN's split-off energies were typically 5% under the measured ones (in Carrier and Wei, arXiv:cond-mat/0403409), while its gaps are usually too narrow, and its spin splittings have had only one test against measurement (Sakano et al., arXiv:1205.3005)."}, "notes": ["The bands, and so the gap, were made self-consistent with spin–orbit coupling, with no atom moved.", "The crystal has an inversion, which with time reversal keeps every level twofold, so no band's spins are split.", "The remaining notes are on the crystal's structure and ground state.", "r²SCAN+rVV10 puts Cu's and Ag's filled d levels too high, so such a compound's gap is typically 0.6 to 1.1 eV too narrow, and can close."], "values": {"r²SCAN_gap_without_the_coupling_eV": 3.44, "r²SCAN_gap_with_the_coupling_eV": 3.43, "valence_top_at": "Γ", "conduction_bottom_at": "Γ", "valence_spin_splitting_meV": 0, "valence_spin_splitting_coefficient_α_eV_Å": 0, "conduction_spin_splitting_meV": 0, "conduction_spin_splitting_coefficient_α_eV_Å": 0}, "structure": {"cell": {"a": 8.006, "b": 12.323, "c": 5.849, "beta": 107.82}, "sites": [["Ag", "4e", 0.1232, 0.2308, 0.2672], ["C", "4e", 0.314, 0.5985, 0.3736], ["C", "4e", 0.4434, 0.6497, 0.5914], ["O", "4e", 0.1652, 0.5712, 0.3894], ["O", "4e", 0.3566, 0.5878, 0.1844], ["N", "4e", 0.0289, 0.6257, 0.7832], ["N", "4e", 0.2786, 0.0884, 0.309], ["H", "4e", 0.0465, 0.057, 0.7327], ["H", "4e", 0.0883, 0.6183, 0.6511], ["H", "4e", 0.1265, 0.6212, 0.944], ["H", "4e", 0.2239, 0.0382, 0.1665], ["H", "4e", 0.2862, 0.0435, 0.4591], ["H", "4e", 0.4167, 0.737, 0.5874], ["H", "4e", 0.4059, 0.1008, 0.3103], ["H", "4e", 0.4213, 0.1388, 0.9091], ["H", "4e", 0.4279, 0.6175, 0.7573]], "relaxed_in": "r²SCAN+rVV10", "starting_structure": "a calculated one from the Materials Project"}, "ground_state": {"method": "r²SCAN+rVV10", "program": "dft", "energy_above_hull_meV_per_atom": 71, "magnetic_order": "none"}, "notes_on_the_results": {"notes": ["Without the coupling, neither edge is a threefold level that lies clear of the other bands, so no split-off energy is given."]}, "run_times": {"this_property": ["r²SCAN single point, 2 runs (64 atoms): 8 s (20 k-points) and 11 s (90 k-points) on 16 vCPUs.", "r²SCAN single point with band energies, 2 runs (64 atoms, 20 k-points): 10 s (bands at 11 k-points) and 14 s (bands at 55 k-points) on 16 vCPUs.", "r²SCAN+SOC single point with band energies (64 atoms, 20 k-points, with a search for the band edges over many further k-points): 17 s on 16 vCPUs (AMD EPYC).", "Together these used 16 vCPU-minutes."]}}